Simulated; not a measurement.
{"formula": "MgSiAsP", "space_group": "Cc", "property": "Raman spectrum", "method": {"name": "harmonic modes at Γ, from force constants, Born charges and Raman tensors by perturbation theory in r²SCAN, with Placzek's formula for a powder's areas at 532 nm and 300 K, off resonance", "program": "The DFT code, with our own scripts for the modes, their symmetries and their areas", "known_error": "In our tests on 40 insulators, half of 110 measured Raman lines were met within 1.4%, and nine in ten within 7%; the line of largest area was the one that is measured strongest in 8 of 10 crystals (whose spectra we took from memory), and no efficiency was set against a measured one."}, "notes": ["Strongest means of largest area. Widths aren't calculated, and a narrow line may stand taller.", "Only a few kinds of bond are examined in naming a mode's motion, so it may also stretch others.", "The remaining notes are on the crystal's structure and ground state.", "The gap in r²SCAN is typically 20 to 30% too narrow, by our tests."], "caution": "Some of these results are doubtful; see the notes after them.", "structure": {"cell": {"a": 8.232, "b": 8.232, "c": 6.594, "beta": 127.78}, "sites": [["Mg", "4a", 0, 0.1317, 0], ["Si", "4a", 0.0118, 0.3802, 0.4996], ["As", "4a", 0.1519, 0.1429, 0.7494], ["P", "4a", 0.1127, 0.3969, 0.2502]], "relaxed_in": "r²SCAN", "starting_structure": "a calculated one from the Open Quantum Materials Database"}, "values": {"lines_allowed_by_symmetry": 21, "strongest_line_cm-1": 307, "strongest_line_percent_of_area": 17, "strongest_line_efficiency_1e-9_per_cm_per_sr": 320, "total_efficiency_1e-9_per_cm_per_sr": 1800, "lines": [{"frequency_cm-1": 100, "symmetry": "A″", "area_percent_of_strongest": 35, "kinetic_energy_and_motion": "As 63%, Mg 22%"}, {"frequency_cm-1": 103, "symmetry": "A′", "area_percent_of_strongest": 8, "kinetic_energy_and_motion": "As 53%, Mg 23%, P 17%"}, {"frequency_cm-1": 149, "symmetry": "A′", "area_percent_of_strongest": 30, "kinetic_energy_and_motion": "Mg 42%, As 24%, P 22%"}, {"frequency_cm-1": 151, "symmetry": "A″", "area_percent_of_strongest": 42, "kinetic_energy_and_motion": "As 56%, Mg 23%"}, {"frequency_cm-1": 170, "symmetry": "A″", "area_percent_of_strongest": 74, "kinetic_energy_and_motion": "Mg 39%, As 24%, P 21%"}, {"frequency_cm-1": 174, "symmetry": "A′", "area_percent_of_strongest": 75, "kinetic_energy_and_motion": "Si 35%, P 31%, As 27%"}, {"frequency_cm-1": 224, "symmetry": "A″", "area_percent_of_strongest": 11, "kinetic_energy_and_motion": "P 45%, As 34%, Mg 21%"}, {"frequency_cm-1": 248, "symmetry": "A′", "area_percent_of_strongest": 9, "kinetic_energy_and_motion": "As 44%, P 30%, Mg 24%"}, {"frequency_cm-1": 271, "symmetry": "A′", "area_percent_of_strongest": 25, "kinetic_energy_and_motion": "Mg 68%, As 28%"}, {"frequency_cm-1": 280, "symmetry": "A″", "area_percent_of_strongest": 40, "kinetic_energy_and_motion": "Mg 68%, As 25%"}, {"frequency_cm-1": 294, "symmetry": "A″", "area_percent_of_strongest": 8, "kinetic_energy_and_motion": "P 37%, As 31%, Si 22%"}, {"frequency_cm-1": 307, "symmetry": "A′", "area_percent_of_strongest": 100, "kinetic_energy_and_motion": "Mg 54%, P 26%, Si 19%"}, {"frequency_cm-1": 320, "symmetry": "A″", "area_percent_of_strongest": 11, "kinetic_energy_and_motion": "Mg 54%, P 43%"}, {"frequency_cm-1": 337, "symmetry": "A′", "area_percent_of_strongest": 4, "kinetic_energy_and_motion": "Mg 49%, P 47%"}, {"frequency_cm-1": 337, "symmetry": "A″", "area_percent_of_strongest": 17, "kinetic_energy_and_motion": "Mg 43%, P 26%, Si 24%"}, {"frequency_cm-1": 377, "symmetry": "A′", "area_percent_of_strongest": 31, "kinetic_energy_and_motion": "Si 73%, As 23%; stretches Si–As"}, {"frequency_cm-1": 393, "symmetry": "A″", "area_percent_of_strongest": 6, "kinetic_energy_and_motion": "Si 88%; stretches Si–As"}, {"frequency_cm-1": 431, "symmetry": "A′", "area_percent_of_strongest": 26, "kinetic_energy_and_motion": "Si 63%, P 32%; stretches Si–P and Si–As"}, {"frequency_cm-1": 440, "symmetry": "A″", "area_percent_of_strongest": 24, "kinetic_energy_and_motion": "Si 52%, P 45%; stretches Si–P"}, {"frequency_cm-1": 455, "symmetry": "A″", "area_percent_of_strongest": 3, "kinetic_energy_and_motion": "Si 59%, P 39%; stretches Si–P"}, {"frequency_cm-1": 470, "symmetry": "A′", "area_percent_of_strongest": 3, "kinetic_energy_and_motion": "P 50%, Si 50%; stretches Si–P"}], "optical_modes_by_where_symmetry_allows_them": {"Raman and infrared": "10A′ + 11A″"}, "mean_electronic_permittivity": 8.22}, "ground_state": {"method": "r²SCAN", "program": "dft", "energy_above_hull_meV_per_atom": 2, "magnetic_order": "none"}, "notes_on_the_results": {"notes": ["The line at 174 cm⁻¹ is 75% as strong as the strongest, so the calculation's error could make them change places.", "In the vibration at 307 cm⁻¹, with the largest move of an atom taken as 0.1 Å, the first-order changes of length include +0.02 to +0.05 Å for Si–As (2.35 to 2.36 Å long), −0.11 to −0.08 Å for Mg–P (2.54 to 2.55 Å long) and +0.06 to +0.07 Å for Mg–As (2.61 to 2.62 Å long).", "With a least direct gap of only 1.53 eV in r²SCAN, the Raman strengths are rough, and in our test a gap of 1.2 eV gave ZnO the wrong strongest line. They grow fast as a gap narrows, so any error in the gap shows in them, and a laser of 2.33 eV that is near the real gap, or above it, gives other strengths, by resonance.", "Polar modes are given at their transverse frequencies, with only the Raman area that is scattered within about 15 cm⁻¹ of those. Their longitudinal and oblique waves scatter at other frequencies, up to 498 cm⁻¹, and are left out of the lines, the total and the shares.", "A separate calculation of its harmonic spectrum, by frozen waves, found no imaginary mode at its own wavevectors."]}, "run_times": {"this_property": ["r²SCAN DFPT Γ-point phonons, permittivity and Born charges with their ground state (8 atoms, 80 k-points, further k-points of its own for the field's response): 46 s on 16 vCPUs (AMD EPYC).", "r²SCAN DFPT Raman tensors and χ⁽²⁾ with their ground state (8 atoms, 4×4×4 k-mesh, 7×7×7 k-mesh for the density and further k-points of its own for the field's response): 1.8 min on 16 vCPUs (AMD EPYC).", "Together these used 42 vCPU-minutes."]}}